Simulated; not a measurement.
{"formula": "Ba2Pd4Sn3Sb", "space_group": "P-4m2", "property": "relaxed structure and formation energy", "method": {"name": "r²SCAN", "program": "dft", "known_error": "On alloys and other crystals with few anions or none in our tests, it missed measured formation enthalpies by 0.05 eV per atom and volumes by 1.5% on average. Its competing phases and elements may have used any of our builds. Put on one zero, their energies agreed within 0.13 meV per atom in nine of ten, but about one magnetic run in fifty ended in another state."}, "notes": ["A learned potential took the relaxation's first steps, and DFT finished it. No distortion of lower symmetry was looked for, except any that an order of spins or orbitals brings, so the crystal may be unstable against one.", "The values with spin–orbit coupling rest on a further run, with no atom moved. All the others leave it out.", "The hull is built from a list of measured and predicted phases of these elements, in the same method. Most of those were relaxed by a learned potential and then loosely by DFT, which in a few left the potential's cell as it was.", "In our tests the cohesive energies of 22 transition metals missed by 0.4 eV per atom on average, and a compound carries its elements' errors in proportion.", "The states at the Fermi level are averaged over about 0.1 eV.", "A label such as Pd1 counts that element's sites, in the structure's order.", "Our list of phases has no other structure of this formula, so none was compared.", "r²SCAN puts grey tin, the reference for Sn, about 0.1 eV per atom too far below white tin, the metal (against the real difference in Mehl et al., arXiv:2010.07168). So a metal's formation energy can be about 0.1 eV too high for each Sn atom, as our fit to measured intermetallics also finds, with a wide scatter. That changes its energy above the hull only where elemental Sn is a competing phase."], "values": {"formation_energy_eV_per_atom": -0.773, "energy_above_hull_meV_per_atom": 18, "cohesive_energy_eV_per_atom": 4.05, "band_gap_eV": 0.0, "states_at_fermi_level_per_eV_per_atom": 0.53, "unenhanced_sommerfeld_coefficient_mJ_per_K2_per_mol_of_atoms": 1.25, "density_g_per_cm3": 7.94, "volume_Å3_per_atom": 24.63, "magnetic_order": "none", "formation_energy_with_spin_orbit_eV_per_atom": -0.769, "band_gap_with_spin_orbit_eV": 0.0, "states_at_fermi_level_with_spin_orbit_per_eV_per_atom": 0.53, "dimensions_of_bonding": 3, "is_polar": false, "nearest_neighbours_Å": {"Pd–Sn": 2.7, "Pd–Sb": 2.76, "Ba–Pd": 3.57}, "neighbours": {"Ba": "8 Pd (4 at 3.57 and 4 at 3.66 Å), 7 Sn (2 at 3.58, 4 at 3.70 and 1 at 3.82 Å) and 2 Sb at 3.58 Å", "Pd1 and Pd2": "4 Sn at 2.70 Å, 4 Pd at 3.42 Å and 4 Ba at 3.57 Å", "Pd3": "3 Sn (1 at 2.75 and 2 at 2.76 Å), 2 Sb at 2.76 Å and 4 Ba at 3.66 Å", "Sn1": "4 Pd at 2.76 Å, 4 Sb at 3.42 Å and 4 Ba at 3.58 Å", "Sn2": "5 Pd (4 at 2.70 and 1 at 2.75 Å) and 5 Ba (4 at 3.70 and 1 at 3.82 Å)", "Sb": "4 Pd at 2.76 Å, 4 Sn at 3.42 Å and 4 Ba at 3.58 Å"}, "lowest_mixture_of_other_formulas": [{"formula": "BaPd2Sn2", "space_group": "P2_1/m", "share_of_atoms": 0.5, "formation_energy_eV_per_atom": -0.752, "structure_is_from": "OQMD"}, {"formula": "BaPd2SnSb", "space_group": "P2_1/m", "share_of_atoms": 0.5, "formation_energy_eV_per_atom": -0.831, "structure_is_from": "OQMD"}], "energy_above_that_mixture_meV_per_atom": 18}, "structure": {"cell": {"a": 4.832, "c": 10.551}, "sites": [["Ba", "2g", 0, 0.5, 0.249], ["Pd", "1a", 0, 0, 0], ["Pd", "1b", 0.5, 0.5, 0], ["Pd", "2g", 0, 0.5, 0.6258], ["Sn", "1c", 0.5, 0.5, 0.5], ["Sn", "2g", 0, 0.5, 0.8867], ["Sb", "1d", 0, 0, 0.5]], "relaxed_in": "r²SCAN", "before_relaxation": {"source": "a calculated one from the Alexandria database", "space_group": "P-4m2", "cell": {"a": 4.806, "c": 10.882}, "sites": [["Ba", "2g", 0, 0.5, 0.2478], ["Pd", "1a", 0, 0, 0], ["Pd", "1b", 0.5, 0.5, 0], ["Pd", "2g", 0, 0.5, 0.6276], ["Sn", "1c", 0.5, 0.5, 0.5], ["Sn", "2g", 0, 0.5, 0.8832], ["Sb", "1d", 0, 0, 0.5]]}}, "notes_on_the_results": {"notes": ["The formation energy is relative to bcc Ba, fcc Pd (ferromagnetic in r²SCAN, unlike the real metal; the moments lower that metal by about 10 meV per Pd atom), grey Sn and rhombohedral Sb.", "No lower state came from starting with parallel or opposed spins."]}, "run_times": {"relaxation_and_ground_state": ["The learned potential PET-MAD, first guess at the structure, which DFT may not use (10 atoms): 13 s on 4 vCPUs (AMD EPYC).", "r²SCAN single point, 10 runs: from 11 s (10 atoms, 128 k-points, light settings) to 32 s (20 atoms, 64 k-points, spin-polarised, light settings) on 4 vCPUs (AMD EPYC), summing to 3.5 min.", "r²SCAN single point (20 atoms, 64 k-points, spin-polarised, light settings): 19 s on 16 vCPUs (AMD EPYC).", "r²SCAN relaxation (10 atoms, 192 k-points, 5 steps): 15 s on 16 vCPUs (AMD EPYC).", "r²SCAN single point with band energies (10 atoms, 192 k-points, bands at 93 k-points): 14 s on 16 vCPUs (AMD EPYC).", "r²SCAN single point with density of states (10 atoms, 72 k-points, 576-point k-mesh for the density of states): 28 s on 4 vCPUs (AMD EPYC).", "r²SCAN+SOC single point with density of states (10 atoms, 72 k-points, 576-point k-mesh for the density of states): 38 s on 16 vCPUs (AMD EPYC).", "Together these used 40 vCPU-minutes."]}}